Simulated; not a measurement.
{"formula": "Sr2Ag(BO3)2", "space_group": "C2/m", "property": "effective masses", "method": {"name": "r²SCAN without spin–orbit coupling or phonons, as the bare bands' conductivity masses, averaged over each edge's carriers at 300 K", "program": "The DFT code and BoltzTraP2 26.3.1", "known_error": "We have no test on magnets, whose masses depend strongly on the functional."}, "notes": ["A carrier's mass is the harmonic mean over directions.", "The distance to the next band is the least at one k-point, among the states within 0.1 eV of the edge.", "The moments are held in their order, which a real crystal may have lost at 300 K. Another order, even of nearly the same energy, can halve or double a heavy mass.", "Values are capped at 50 mₑ. A heavier mass is only rough, and the interpolation's noise can make it far too light.", "The remaining notes are on the crystal's structure and ground state.", "r²SCAN can choose the wrong magnetic order, or give one to a crystal that really has none."], "caution": "Some of these results are doubtful; see the notes after them.", "values": {"electron_mass_mₑ": 1.2, "electron_masses_by_direction_mₑ": {"along b": 0.4, "at 4° from the normal to the ab plane": 28, "at 4° from a": "over 50"}, "electron_density_of_states_mass_mₑ": 8.0, "effective_density_of_conduction_states_at_300_K_per_cm3": 5.7e+20, "distance_to_the_next_conduction_band_of_its_spin_eV": 3.62, "hole_mass_mₑ": 1.0, "hole_masses_by_direction_mₑ": {"along b": 0.35, "at 21° from the normal to the ab plane": 21, "at 2° from [10−1]": "over 50"}, "hole_density_of_states_mass_mₑ": 6.4, "effective_density_of_valence_states_at_300_K_per_cm3": 4.1e+20, "distance_to_the_next_valence_band_of_its_spin_eV": 0.67}, "structure": {"cell": {"a": 9.93, "b": 5.082, "c": 6.097, "beta": 115.68}, "sites": [["Ag", "2a", 0, 0, 0], ["Sr", "4i", 0.1996, 0, 0.7], ["B", "4i", 0.4793, 0, 0.2474], ["O", "4i", 0.3291, 0, 0.1569], ["O", "8j", 0.0641, 0.27, 0.2985]], "relaxed_in": "r²SCAN", "starting_structure": "a calculated one, made by putting other elements into a structure from the Materials Project or the Crystallography Open Database and relaxing it with the learned potential PET-OMat"}, "ground_state": {"method": "r²SCAN", "program": "dft", "energy_above_hull_meV_per_atom": 13, "magnetic_order": "antiferromagnetic"}, "notes_on_the_results": {"notes": ["Electrons: 0.40 mₑ along b, 27.7 at 4° from the normal to the ab plane and 130 at 4° from a, with a harmonic mean of 1.17. Their density-of-states mass, with all bands and valleys, is 8.00 mₑ. At the edge's own wavevector, the next band of its spin lies 4.73 eV higher. Among the states within 0.1 eV of the edge, that vertical distance falls to about 3.62 eV.", "Holes: 0.35 mₑ along b, 21.3 at 21° from the normal to the ab plane and 290 at 2° from [10−1], with a harmonic mean of 1.03. Their density-of-states mass, with all bands and valleys, is 6.44 mₑ. At the edge's own wavevector, the next band of its spin lies 0.83 eV lower. Among the states within 0.1 eV of the edge, that vertical distance falls to about 0.67 eV.", "The gap of these bands, 0.66 eV, is well under HSE06's, 2.06, so their edges may be other states than the real ones, or have other shapes.", "The magnetic cell is twice as large as the crystal's primitive cell. That folds the bands, so the next band can be the same one, brought from another wavevector.", "The remaining notes are on the crystal's structure and ground state.", "Without a U, the gap in r²SCAN of a compound with moments on an open d shell can be several times too narrow."]}, "run_times": {"this_property": ["r²SCAN single point with band energies, 5 runs (22 atoms, 144 k-points, spin-polarised): from 37 s (bands at 110 k-points) to 67 s (bands at 320 k-points) on 16 vCPUs (AMD EPYC), summing to 4.6 min.", "BoltzTraP2, band interpolation and Boltzmann transport (22 atoms, 4 bands, 652 irreducible k-points): 8 s on 4 vCPUs (AMD EPYC).", "Together these used 74 vCPU-minutes."]}}